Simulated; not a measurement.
{"formula": "Rb2Po", "space_group": "Fm-3m", "property": "effective masses", "method": {"name": "r²SCAN+rVV10 without spin–orbit coupling or phonons, as the bare bands' conductivity masses, averaged over each edge's carriers at 300 K", "program": "The DFT code and BoltzTraP2 26.3.1"}, "notes": ["The distance to the next band is the least at one k-point, among the states within 0.1 eV of the edge.", "Spin–orbit coupling on its heavy atoms can change the masses markedly.", "Spin–orbit coupling splits a degenerate valence top, and in our tests on nine cubic crystals made the holes' density-of-states mass 1.8 times lighter.", "The remaining notes are on the crystal's structure and ground state.", "Nearly all the compounds of Po from which the hull is built are copies of like elements' compounds, so a missing competing phase is likelier than usual.", "Without spin–orbit coupling, the gap in r²SCAN+rVV10 of a compound of Pb, Bi or Po can be far wider than the real one, as it is in PbTe and Bi₂Te₃.", "With spin–orbit coupling a gap in r²SCAN+rVV10 is usually too narrow, so it needn't be nearer the real one than the gap without."], "caution": "Some of these results are doubtful; see the notes after them.", "values": {"electron_mass_mₑ": 0.28, "electron_density_of_states_mass_mₑ": 0.27, "effective_density_of_conduction_states_at_300_K_per_cm3": 3.6e+18, "conduction_bottom_at": "Γ", "distance_to_the_next_conduction_band_eV": 2.75, "hole_mass_mₑ": 11, "hole_density_of_states_mass_mₑ": 24, "effective_density_of_valence_states_at_300_K_per_cm3": 2.9e+21, "valence_top_at": "X", "distance_to_the_next_valence_band_eV": 0.0}, "structure": {"cell": {"a": 8.652}, "sites": [["Rb", "8c", 0.25, 0.25, 0.25], ["Po", "4a", 0, 0, 0]], "relaxed_in": "r²SCAN+rVV10", "starting_structure": "a guess, made by putting other elements into another crystal's structure, with its cell estimated from like compounds, by learned potentials and a fit to DFT's volumes"}, "ground_state": {"method": "r²SCAN+rVV10", "program": "dft", "energy_above_hull_meV_per_atom": 9, "magnetic_order": "none"}, "notes_on_the_results": {"notes": ["Two bands meet at the valence top, to within 5 meV.", "The remaining notes are on the crystal's structure and ground state.", "The crystal lies 9 meV per atom above another structure of this formula, one built by analogy with a form of Rb₂Te, in space group Pnma."], "on_the_method": {"known_error": "We have no test on bands as narrow as its holes', whose masses depend strongly on the functional, and whose real carriers often hop as small polarons."}}, "run_times": {"this_property": ["r²SCAN+rVV10 single point with band energies, 6 runs (3 atoms, 4×4×4 k-mesh): from 7 s (bands at 20 k-points) to 22 s (bands at 320 k-points) on 4 vCPUs (AMD EPYC), summing to 79 s.", "BoltzTraP2, band interpolation and Boltzmann transport (3 atoms, 4 bands, 209 irreducible k-points): 10 s on 4 vCPUs (AMD EPYC).", "Together these used 5.9 vCPU-minutes."]}}